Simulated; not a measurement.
{"formula": "Rb2K3NpO6", "space_group": "C2/m", "property": "refractive index and optical absorption", "method": {"name": "r²SCAN with spin–orbit coupling, by independent particles, with the shift that would give HSE06's gap without the coupling, and without excitons, local fields or phonons", "program": "dft", "known_error": "In our tests it missed 15 measured gaps of compounds of Tl, Pb or Bi by 0.4 eV on average, mostly too low, and eight refractive indices were 4% too high."}, "notes": ["Each transition is smeared by 0.1 eV, which limits how well an onset is placed.", "The remaining notes are on the crystal's structure and ground state.", "Where empty 5f levels set the gap, that in r²SCAN can be far narrower than a hybrid functional's, and we haven't tested it against measurement.", "With spin–orbit coupling a gap in r²SCAN is usually too narrow, so it needn't be nearer the real one than the gap without."], "caution": "Some of these results are doubtful; see the notes after them.", "values": {"refractive_index_at_long_wavelengths": 1.78, "electronic_permittivity": 3.15, "refractive_index_at_589_nm": 1.82, "refractive_index_at_589_nm_by_polarisation": {"at 18° from a": 1.81, "along b": 1.82, "at 40° from c": 1.83}, "birefringence_at_long_wavelengths": 0.013, "birefringence_at_589_nm": 0.017, "abbe_number": 22, "onset_of_direct_absorption_at_1_per_μm_eV": 3.43, "onset_above_band_gap_eV": 0.43, "onset_of_direct_absorption_at_10_per_μm_eV": 4.62, "direct_absorption_at_589_nm_per_μm": 0, "efficiency_of_an_ideal_solar_cell_0.5_μm_thick_by_direct_absorption_percent": 2.0}, "structure": {"cell": {"a": 6.753, "b": 11.579, "c": 6.363, "beta": 111.69}, "sites": [["Rb", "4g", 0, 0.1667, 0], ["K", "2c", 0, 0, 0.5], ["K", "4h", 0, 0.3373, 0.5], ["Np", "2b", 0, 0.5, 0], ["O", "4i", 0.3214, 0, 0.1934], ["O", "8j", 0.1907, 0.3762, 0.2054]], "relaxed_in": "r²SCAN", "starting_structure": "a calculated one from the Alexandria database"}, "ground_state": {"method": "r²SCAN", "program": "dft", "energy_above_hull_meV_per_atom": 11, "magnetic_order": "none"}, "notes_on_the_results": {"notes": ["Every transition is moved up by 1.74 eV, which without the coupling would make the least direct gap 3.35 eV, as in HSE06. The coupling narrows r²SCAN's least direct gap by 0.33 eV, to 1.27 eV, which the shift makes 3.02 eV. It narrows r²SCAN's band gap by 0.33 eV, and the same change turns the 3.33 eV in HSE06 into 3.00 eV.", "Direct absorption that is under 1 per μm, but can still matter in a thick piece, begins at the least direct gap of 3.02 eV.", "The polarisations' onsets lie close together: their spread, from where one reaches 1 per μm to where all do, is 0.04 eV.", "Up to 10 eV, the mean ε₂, smoothed by 0.1 eV, has 6 peaks, of which the lowest in energy and the most prominent are 0.57 at 3.6 eV, 4.5 at 4.8 eV, 4.7 at 7.2 eV and 4.4 at 8.6 eV.", "Sunlight (AM1.5G) offers 1.8 mA/cm² above the band gap of 3.00 eV, of which a film 500 nm thick on a mirror, with no reflection at its front, absorbs 0.8. With only the radiative loss of a perfect absorber with that gap, a film's efficiency would be 2.0%. That is as uncertain as the absorption near the edge.", "Without the coupling, by the same functional and shift, absorption would reach 1 per μm at 4.30 eV, which is 0.97 eV above its band gap of 3.33 eV; the index at 589 nm would be 1.83; the Abbe number would be 23.4; a film's efficiency would be 0.3%.", "With an empty 5f shell, the real absorption can begin far under HSE06's gap. UO₃'s begins about 1 eV under it (Wei et al., Chem. Sci. 16, 6744, 2025), and uranyl salts absorb from 2.5 eV (Skrodzki et al., Sci. Rep. 8, 11629, 2018), though our HSE06 gives UO₂F₂ a gap of 5.0 eV. The shift exceeds the unshifted direct gap with the coupling, so the strength of the absorption near the edge is uncertain. r²SCAN misplaces the f levels of Np, so the transitions from or to them are unreliable."]}, "run_times": {"this_property": ["r²SCAN single point (12 atoms, 36 k-points): 11 s on 4 vCPUs (Intel Xeon).", "HSE06 single point with band energies (12 atoms, 36 k-points, bands at 3 k-points): 57 s on 16 vCPUs (Intel Xeon).", "r²SCAN+SOC single point with band energies (12 atoms, 36 k-points, with a search for the band edges over many further k-points): 3.2 min on 16 vCPUs (Intel Xeon).", "r²SCAN+SOC single point with independent-particle optics (12 atoms, 80 k-points, 2,160-point k-mesh for the optics, 116 empty bands): 31 min on 32 vCPUs (Intel Xeon).", "r²SCAN single point with independent-particle optics (12 atoms, 80 k-points, 2,160-point k-mesh for the optics, 58 empty bands): 2.9 min on 16 vCPUs (Intel Xeon).", "r²SCAN single point with independent-particle optics (12 atoms, 80 k-points, 58 empty bands, k·p interpolation between the k-points): 13 min on 4 vCPUs (Intel Xeon).", "Together these used 20 vCPU-hours."]}}